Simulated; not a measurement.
{"formula": "CrW2Se2S4", "space_group": "R3m", "property": "infrared spectrum", "method": {"name": "PBEsol+U (U = 2.8 eV on Cr and 6.2 eV on W), from the harmonic vibrations at Γ and the Born charges", "program": "dft", "known_error": "In our tests of r²SCAN on 200 measured infrared and Raman lines of 41 crystals, half of the frequencies were within 1.6% and nine in ten within 7%, soft ones worst, but no intensity was compared with a measurement; none of those tests was on a magnet or was in PBEsol+U."}, "notes": ["By symmetry, the optical modes are 16A′ + 8A″, seen in both Raman and infrared spectra.", "Only a few kinds of bond are examined in naming a mode's motion, so it may also stretch others.", "The lines are at their harmonic, transverse frequencies. Stability away from Γ wasn't calculated. Intensities are areas, averaged over directions and for a mole of the formula as it's written. A relative one has the largest as 100. Brackets give the direction of the field that is absorbed. Only the main shares of the kinetic energy are given.", "The values leave out spin–orbit coupling.", "The remaining notes are on the crystal's structure and ground state.", "r²SCAN+rVV10 can choose the wrong magnetic order, or give one to a crystal that really has none."], "caution": "Some of these results are doubtful; see the notes after them.", "structure": {"cell": {"a": 3.199, "c": 56.987}, "sites": [["Cr", "3a", 0, 0, 0], ["W", "3a", 0, 0, 0.2213], ["W", "3a", 0, 0, 0.4454], ["Se", "3a", 0, 0, 0.3053], ["Se", "3a", 0, 0, 0.3614], ["S", "3a", 0, 0, 0.0848], ["S", "3a", 0, 0, 0.1393], ["S", "3a", 0, 0, 0.5273], ["S", "3a", 0, 0, 0.5818]], "relaxed_in": "r²SCAN+rVV10", "starting_structure": "a calculated one from the Alexandria database"}, "values": {"infrared_active_lines": 24, "strongest_line_cm-1": null}, "ground_state": {"method": "r²SCAN+rVV10", "program": "dft", "energy_above_hull_meV_per_atom": 59, "magnetic_order": "antiferromagnetic"}, "notes_on_the_results": {"notes": ["In r²SCAN+rVV10 the gap is under 0.3 eV, so the crystal was relaxed again in PBEsol+U, with a U of 2.8 eV on Cr and 6.2 eV on W. These results are for that crystal, and the structure that is given is the one from which it began. The new cell is 3.8% larger, with the space group Cm, and its gap on the k-mesh is 0.20 eV. Any axes, sites and symmetries in these results are that group's. In PBEsol+U the gap is only 0.11 eV, under the 0.3 eV that we ask of an infrared spectrum. So the spectrum's numbers are only as calculated, and none but the number of lines counts as a value.", "The second strongest line, at 317 cm⁻¹, is 88% as strong as the strongest, so a small error could make them change places.", "The Born charges, as means over directions and each element's atoms, are −1.43 for Cr, −0.85 for W, 0.72 for Se and 0.42 for S. A line's dipole needn't follow from the mean Born charges, since their principal values run from −2.73 to −0.28 for Cr, from −2.23 to −0.08 for W, from 0.09 to 1.43 for Se and from 0.02 to 1.12 for S.", "The lowest vibration at Γ, at 14 cm⁻¹, is too near zero to tell whether the crystal would distort.", "The remaining notes are on the crystal's structure and ground state.", "The crystal's relaxation began in space group P3m1 with 9 atoms in the primitive cell, and didn't keep that symmetry.", "Calculated moments can open a gap as narrow as this crystal's in one that is really a metal, as r²SCAN's do in TaSe₂, though a real gap may also be wider."]}, "run_times": {"this_property": ["r²SCAN+U+rVV10 single point, 4 runs (36 atoms, 16 k-points, spin-polarised): 16 to 58 s each on 16 vCPUs, summing to 2.3 min.", "r²SCAN+U+rVV10 search for the lowest filling of the orbitals (36 atoms, 9 k-points, spin-polarised, light settings): 92 s on 16 vCPUs (AMD EPYC).", "r²SCAN+U+rVV10 relaxation, 2 runs (36 atoms, spin-polarised): 81 s (140 k-points, 2 steps) and 2.5 min (60 k-points, 7 steps) on 16 vCPUs (AMD EPYC).", "PBEsol+U single point, 6 runs (36 atoms, 16 k-points, spin-polarised): 36 s to 1.9 min each on 4 vCPUs, summing to 6.5 min.", "PBEsol+U single point (36 atoms, 96 k-points, spin-polarised): 69 s on 16 vCPUs (AMD EPYC).", "PBEsol+U search for the lowest filling of the orbitals (36 atoms, 9 k-points, spin-polarised, light settings): 3.1 min on 16 vCPUs (AMD EPYC).", "PBEsol+U relaxation, 2 runs (36 atoms, spin-polarised): 32 s (60 k-points, 2 steps) and 86 s (36 k-points, 8 steps) on 16 vCPUs (AMD EPYC).", "PBEsol+U single point with band energies, 3 runs (36 atoms, 60 k-points, spin-polarised): from 87 s (bands at 25 k-points) to 4.0 min (bands at 71 k-points) on 16 vCPUs, summing to 7.0 min.", "PBEsol+U DFPT Γ-point phonons, permittivity and Born charges with their ground state (36 atoms, 60 k-points, spin-polarised): 9.0 h on 32 vCPUs (Intel Xeon).", "PBEsol+U DFPT permittivity and Born charges with their ground state (36 atoms, 240 k-points, further k-points of its own for the field's response, spin-polarised): 34 min on 32 vCPUs (Intel Xeon).", "Together these used 311 vCPU-hours."]}}